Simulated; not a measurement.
{"formula": "TlP4N7", "space_group": "Pmn2_1", "property": "spin–orbit splittings at the band edges", "method": {"name": "r²SCAN with spin–orbit coupling", "program": "dft", "known_error": "In our tests on 11 semiconductors with no atom heavier than tellurium, r²SCAN's split-off energies were typically 5% under the measured ones (in Carrier and Wei, arXiv:cond-mat/0403409), while its gaps are usually too narrow, and its spin splittings have had only one test against measurement (Sakano et al., arXiv:1205.3005)."}, "notes": ["The bands, and so the gap, were made self-consistent with spin–orbit coupling, with no atom moved.", "Coordinates of k are in the reciprocal axes of the conventional cell.", "The remaining notes are on the crystal's structure and ground state.", "The gap in r²SCAN is typically 20 to 30% too narrow, by our tests.", "With spin–orbit coupling a gap in r²SCAN is usually too narrow, so it needn't be nearer the real one than the gap without."], "caution": "The crystal's structure or ground state is in some doubt; see the notes after the results.", "values": {"r²SCAN_gap_without_the_coupling_eV": 4.04, "r²SCAN_gap_with_the_coupling_eV": 3.9, "valence_top_at": "near k = (0, 0.29, 0.08)", "conduction_bottom_at": "zone-boundary point k = (0, 0.5, 0)", "valence_spin_splitting_meV": 8, "conduction_spin_splitting_meV": 0, "conduction_spin_splitting_coefficient_α_eV_Å": 0.1}, "structure": {"cell": {"a": 12.23, "b": 4.989, "c": 4.68}, "sites": [["Tl", "2a", 0, 0.2058, 0], ["P", "4b", 0.1191, 0.6738, 0.4984], ["P", "4b", 0.2474, 0.8217, 0.0249], ["N", "2a", 0, 0.7444, 0.6096], ["N", "4b", 0.1346, 0.7526, 0.17], ["N", "4b", 0.1514, 0.3702, 0.5687], ["N", "4b", 0.2136, 0.8795, 0.6729]], "relaxed_in": "r²SCAN", "starting_structure": "a calculated one from the Alexandria database"}, "ground_state": {"method": "r²SCAN", "program": "dft", "energy_above_hull_meV_per_atom": 7, "magnetic_order": "none"}, "notes_on_the_results": {"notes": ["Without the coupling, neither edge is a threefold level that lies clear of the other bands, so no split-off energy is given.", "Spins at the valence edge: the band's two branches lie 8.2 meV apart. The edge is a valley away from the k-points at which time reversal makes them meet, so it has no linear coefficient.", "Spins at the conduction edge: the band's two branches lie within 1 meV of each other. Near the zone-boundary point k = (0, 0.5, 0) they part by 2αk, with a linear coefficient α of 0.10 eV Å along [0 1 0] and next to nothing across it. The spins keep mostly to one axis, along [1 0 0]. Their component along it makes up 99% of their squared length, with each direction of k weighted by its splitting squared. Rashba's pattern makes up 62% of the spins' squared length, with the same weights.", "The remaining notes are on the crystal's structure and ground state.", "The crystal lies 7 meV per atom above another structure of this formula, one built by analogy with a form of KP₄N₇, in space group Pnma."]}, "run_times": {"this_property": ["r²SCAN+SOC single point with band energies (24 atoms, 32 k-points, with a search for the band edges over many further k-points): 55 s on 16 vCPUs (AMD EPYC)."]}}